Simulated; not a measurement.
{"formula": "Ba4GeBi4", "space_group": "P4_2/nmc", "property": "orbital make-up of the electronic states", "method": {"name": "r²SCAN+rVV10, with Löwdin's projections of the states", "program": "our DFT code", "known_error": "In our tests on 61 crystals, our DFT code and VASP agreed within 0.05 eV on a centre and 1 point on a share nine times in ten, but another choice of orbitals often changes a share by 10 to 60% of itself, and typically moves a centre by 0.1 eV, or by 0.3 for an early metal's d and 0.7 for a metal's p."}, "notes": ["Our DFT code projects the states on free atoms' orbitals, made orthogonal by Löwdin's method, and our own script averages over energy, so counts and shares are approximate.", "A shell's centre is the mean energy of the middle 80% of its filled states, over all its element's atoms, and its marks are the means around their 10% and 90% points. Its count includes its share of the bonds, so a formally empty shell has one too.", "Energies are from the Fermi level, and states are counted down to −17 eV. A shell may have gaps between its marks, so its centre is a mean and needn't be a level. Weight in a distant band can pull a mark far out, and the centre too.", "Densities of states are of both spins, and are converged to about 5%, except beside narrow peaks and in dips. Those at the Fermi level are averaged over about 0.1 eV, so beside a steep edge they take in its tail.", "The rest of the states lies in shells that aren't named, such as most elements' outer s, or in no orbital, as between the atoms. Most metals' empty p shells aren't projected on, so their neighbours' counts and shares take in part of that weight.", "The empty d shell of Ba is projected on for the shares, and not for the counts.", "The d shell of Ba is wide enough to take in part of the neighbours' states, so its weight at the Fermi level can be too high.", "These states are calculated without spin–orbit coupling, which would split Ba 5p and Bi 6p."], "caution": "The crystal's structure or ground state is in some doubt; see the notes after the results.", "values": {"filled_shells": {"Ba 5p": {"electrons_per_atom": 6.0, "centre_eV": -13.79, "lower_mark_eV": -14.0, "upper_mark_eV": -13.4}, "Ge 4s": {"electrons_per_atom": 1.5, "centre_eV": -8.83, "lower_mark_eV": -11.7, "upper_mark_eV": -7.6}, "Ge 4p": {"electrons_per_atom": 2.8, "centre_eV": null, "lower_mark_eV": null, "upper_mark_eV": -2.4}, "Bi 6s": {"electrons_per_atom": 1.8, "centre_eV": -10.22, "lower_mark_eV": -11.5, "upper_mark_eV": -8.2}, "Bi 6p": {"electrons_per_atom": 4.4, "centre_eV": -1.45, "lower_mark_eV": -3.7, "upper_mark_eV": -0.5}}, "states_at_the_fermi_level_per_eV_per_atom": 0.13, "mean_states_per_eV_per_atom_in_ranges_from_the_fermi_level": {"−1.5 to 0 eV": 0.87, "−0.3 to 0 eV": 0.24, "0 to 0.3 eV": 0.14, "0 to 1.5 eV": 0.37}, "shares_at_the_fermi_level_percent": {"Bi 6p": 63, "Ba 5d": 25, "Ge 4s": 4, "Ge 4p": 1, "Bi 6s": 1, "the rest": 5}, "states_at_the_fermi_level_per_eV_per_atom_of_its_element": {"Ba 5d": 0.075, "Ge 4s": 0.048, "Ge 4p": 0.016, "Bi 6s": 0.002, "Bi 6p": 0.19}}, "structure": {"origin_choice": 2, "cell": {"a": 10.095, "c": 7.288}, "sites": [["Ba", "8g", 0.25, 0.0108, 0.5508], ["Ge", "2a", 0.75, 0.25, 0.75], ["Bi", "8g", 0.25, 0.5165, 0.0425]], "relaxed_in": "r²SCAN+rVV10", "starting_structure": "a calculated one from the Alexandria database"}, "ground_state": {"method": "r²SCAN+rVV10", "program": "our DFT code", "energy_above_hull_meV_per_atom": 59, "magnetic_order": "none"}, "notes_on_the_results": {"notes": ["Part of Ge 4p lies far down, among the s bands, which pull its lower mark down to −10.6 eV, and can pull its centre too, which comes out at −3.75 eV, so neither is given as a value.", "Within 1.5 eV of the Fermi level the density of states, per eV and atom and averaged over about 0.1 eV, is highest (1.42) at −0.75 eV. It stays above half of that from −1.83 to −0.43 eV, which reaches beyond those 1.5 eV. Within 1.5 eV of the Fermi level it is lowest (0.11) at +0.05 eV.", "The remaining notes are on the crystal's structure and ground state.", "The ground state's bands, in r²SCAN+rVV10, touch or overlap only slightly, and that functional can close a real gap.", "Spin–orbit coupling takes the ground state's density of states at the Fermi level from 0.13 to 0.18 per eV per atom."]}, "run_times": {"this_property": ["Our DFT code, r²SCAN+rVV10 single point with density of states, 2 runs (18 atoms, 80 k-points, 441-point k-mesh for the density of states): 71 s to 1.8 min each on 16 vCPUs (Intel Xeon).", "Of these, the runs added for the analysis of the shells (methods run: r²SCAN+rVV10) used 29 vCPU-minutes.", "Of these, the runs added for the analysis of the Fermi level (methods run: r²SCAN+rVV10) used 19 vCPU-minutes.", "A calculation may also rest on runs that weren't added for it."]}}